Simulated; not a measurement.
{"formula": "MoS2", "space_group": "P6_3/mmc", "property": "point defect", "of": {"defect": "P on S's site"}, "method": {"name": "HSE06 supercell at one k-point, with the atoms held where r²SCAN+rVV10 left them after a search in PBEsol, and corrected for its size", "program": "VASP 6.6.1, with our DFT code for the band gap and the permittivities, and pydefect 0.10.1 for the correction", "known_error": "Only two deep acceptors' levels were checked, which were 0.06 and 0.13 eV deeper than measured."}, "notes": ["Charges from +1 to −1 were calculated, in a supercell of 54 atoms whose images lie 9.5 Å apart. There, at one mean-value k-point, away from Γ, VASP relaxed eight defect structures with PBEsol, and then, with r²SCAN+rVV10, the best at each charge that the defect held. A relaxation stops, often at its first step in the second functional, once it is predicted to gain under 4 meV more in the first or 8 meV in the second, and that gain is counted. One that runs out of steps may have up to 50 meV left. The size correction (after Kumagai and Oba) uses a static permittivity of 4.2 to 13.5 by axis.", "Only the nearest neighbours are listed, so longer bonds may be left out.", "The remaining notes are on the crystal's structure and ground state.", "A crystal with this formula and space group has been made, but this one began from another, predicted structure, and needn't have the same arrangement of atoms.", "The gap in r²SCAN+rVV10 is typically 20 to 30% too narrow, by our tests."], "caution": "Some of these results are doubtful; see the notes after them.", "structure": {"cell": {"a": 3.171, "c": 13.567}, "sites": [["Mo", "2c", "1/3", "2/3", 0.25], ["S", "4e", 0, 0, 0.1353]], "relaxed_in": "r²SCAN+rVV10", "starting_structure": "a calculated one from the Alexandria database"}, "values": {"host_band_gap_eV": 1.75, "stable_charges": [0, -1], "transition_levels": [{"charges": "0/-1", "above_valence_band_eV": null, "below_conduction_band_eV": null}]}, "ground_state": {"method": "r²SCAN+rVV10", "program": "our DFT code", "energy_above_hull_meV_per_atom": 24, "magnetic_order": "none"}, "notes_on_the_results": {"notes": ["The perfect crystal gains by a distortion that a defect or a carrier set off in another calculation, so it is probably unstable at 0 K, and these numbers are for the undistorted form.", "VASP then ran HSE06 on three of the defect's structures and on the perfect cell, with the atoms held. Those are the states that were stable in r²SCAN or might become so, and the hybrid hasn't tested any other charge. The valence-band top is the perfect cell's highest level, moved by r²SCAN's step from its k-point to the true top, and the gap of 1.7 eV is HSE06's by our DFT code.", "A carrier is widely spread in the hybrid. In so small a cell its exchange with itself and the size correction then make its level too deep, so that isn't settled. In our tests such acceptors came out 0.15 to 0.35 eV deeper than measured.", "A charge of +1 isn't counted, since its last carriers are probably the band's own, which only so small a cell holds near the defect.", "As the Fermi level rises through the gap, the defect's charge seems to go from +1 to 0, then −1. (+1/0) isn't settled, and came out 0.06 eV above the valence-band top and 1.69 eV below the conduction-band bottom. (0/−1) isn't settled, and came out 0.48 eV above the valence-band top and 1.26 eV below the conduction-band bottom.", "Counting from the valence-band top, the study from r²SCAN+rVV10's energies, in the same gap, has (0/−1) at 0.22 eV.", "At a charge of −1, it has 3 Mo at 2.45 Å, where S had 3 Mo at 2.40 Å. At a charge of 0, with one unpaired electron and 69% of the atoms' spin on five Mo and one P, it has 3 Mo at 2.41 Å, where S had 3 Mo at 2.40 Å. At a charge of +1, it has 3 Mo at 2.40 Å, where S had 3 Mo at 2.40 Å.", "At a charge of +1 and 0 a carrier has a wide orbital, which in so small a cell gains up to 0.12 eV too much by exchange with itself, so it may be bound that much less.", "The remaining notes are on the crystal's structure and ground state.", "The crystal lies 24 meV per atom above another structure of this formula, a measured one (COD 1531960) in space group P6_3/mmc too but with its atoms arranged differently."]}, "run_times": {"this_property": ["Our DFT code, r²SCAN single point, 2 runs (6 atoms): 5 s (98 k-points) and 6 s (432 k-points) on 4 vCPUs (AMD EPYC).", "Our DFT code, r²SCAN single point with band energies, 4 runs (6 atoms): from 4 s (98 k-points, bands at 16 k-points) to 6 s (98 k-points, bands at 67 k-points) on 4 vCPUs (AMD EPYC), summing to 20 s.", "Our DFT code, HSE06 single point with band energies (6 atoms, 162 k-points, bands at 1 k-point): 23 s on 16 vCPUs (AMD EPYC).", "Our DFT code, r²SCAN DFPT Γ-point phonons, permittivity and Born charges with their ground state (6 atoms, 162 k-points, further k-points of its own for the field's response): 35 s on 4 vCPUs (AMD EPYC).", "pydefect, finite-size charge corrections, 14 runs: 2 to 5 s each on 4 vCPUs, summing to 40 s.", "Its runs, timed or not, include those on the perfect crystal, and the semilocal search for the defect's structures."]}}